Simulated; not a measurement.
{"property": "formation energy and charge levels of a defect in a 2D semiconductor or insulator", "host": "monolayer MoS₂ (2H)", "formula": "MoS2", "defect": "Ni on a site of S", "symbol": "Ni_S", "series": ["Atoms on a site of S, in monolayer MoS₂, with what is put in changing", "Monolayers with Ni on the site of an anion, with the host changing"], "method": "Plane-wave PAW DFT in our DFT code, on a free-standing monolayer that repeats only in its plane, with no symmetry and no vibrations. r²SCAN+rVV10 made 68 rough relaxations in a cell of 48 sites at one k-point, from different sites, remade bonds, random moves and net spins, and from the lowest neutral shapes among 120 relaxations in the learned potential PET-MAD and in another. r²SCAN+rVV10 relaxed the lowest few at each charge in the main cell of 108 sites at Γ, and HSE06, which has no dispersion here, relaxed the lowest few of those, and each charge's shape at the next. r²SCAN+rVV10 also tried HSE06's lowest. rev-vdW-DF2 relaxed only r²SCAN+rVV10's lowest, or failing that HSE06's. Each of these three functionals has its own lattice, which is held. Forces were brought under 0.025 eV/Å. The charges from −2 to +2 were tried. The screened hybrid is a single point on HSE06's structure. It is r²SCAN with a share of exact exchange that follows the sheet's calculated screening, from 6% at short range to 100% at long range. Spin–orbit coupling is only in the values that name it, which are single points with any moment along the normal. Each listed charge's lowest state in the main cell was tested by our DFT code's search for lower electronic states. A charged cell is corrected to a lone defect by our own form of the dielectric-slab correction (after Komsa and others, Phys. Rev. X 4, 031044), with r²SCAN+rVV10's static polarisabilities and the far atoms' potentials.", "lab_check_and_known_error": "This kind missed its lab check for levels, sites and ionisation energies, and passed it for the type of doping. The levels were measured by tunnelling in Mo and W dichalcogenides on substrates, while these sheets are free, and are themselves uncertain by 0.1 to 0.35 eV. With spin–orbit shifts added, HSE06's one-electron levels missed 21 measured depths by 0.30 eV on average (14% of the gap, against a mark of 10%), mostly by being shallower, and ordered 87% of clearly different pairs rightly. Its charge transition levels missed 12 by 0.29 eV (15%), the screened hybrid's by 0.27 (14%), and both ordered only 55% rightly. HSE06 had the measured type of doping in 24 of 26 cases, and the site, shape or spin in 10 of 14, some of them measured on thicker crystals, and two hosts' ionisation energies missed by 3% on average. Before doubtful measurements were set aside those were 25 of 29, 10 of 15 and, for three hosts, 6%. No formation energy was checked against a measurement. In r²SCAN+rVV10, and mostly in Mo and W dichalcogenides, a cell about twice as large moved formation energies and levels by 0.02 eV on average (under 1% of the mean energy or gap), though a shallow carrier's can move by 0.2. In that functional VASP repeated 49 formation energies to 0.02 eV on average (0.7% of their mean size), and 99 levels to under 0.01 eV (0.3% of the gap). In 59 cases from across this kind, a search with three times the starts found an HSE06 state that was over 0.1 eV lower (4% of a typical gap) at 10 of 195 charges, by up to 0.85 eV, though at none in a Mo or W dichalcogenide.", "definitions": "A defect counts as named while its guests stay near their sites and no other atom leaves its own by most of a bond. Other defects of the same atoms, such as swaps, weren't searched in full. Charge transition levels are thermodynamic, between the lowest shapes and spins found at each charge, and include the weakly screened energy of charging a sheet in vacuum. Of the band gaps, only the screened hybrid's and G₀W₀'s have that energy too, so a level just beyond another method's edge (a negative depth) can be inside a free sheet's gap. The screened hybrid's depths can be a few tenths of an eV too large, as its gap is mostly wider than G₀W₀'s and lacks spin–orbit coupling. A substrate or a dielectric would narrow the gap, and make donors and acceptors shallower. A carrier spreads over the cell if its mean weight on the outer half of the atoms is over 60% of that on all. A charge that is only such a carrier isn't counted, and a method that doesn't hold a charge has no value for its levels. A defect that is positive at mid-gap acts as a donor, and one that is negative as an acceptor, while a neutral one may still be a deep trap. There two charges are given where a level lies within 0.1 eV, and a neutral defect's spread carrier counts as given up. The screening length is 2π times the in-plane polarisability. One-electron levels are Kohn–Sham eigenvalues above that method's valence band, aligned by the far atoms with no charge correction. They're among the ten bands on either side of the last filled one, less those that spread over the cell. Without spin or spin–orbit coupling each holds two electrons. HSE06's solid reservoirs have r²SCAN+rVV10's cells, which are scaled to its own minimum unless they hold layers, chains or molecules. In a limit that is rich in one of the host's elements, the monolayer sets the other's, and no further compound is considered. A method in which the monolayer is unstable against its elements has no such limits. Heights count from the bent sheet, and nearest atoms are in Å from the defect's middle, with z along the normal. Moments are Hirshfeld's. A small v is a vacancy.", "notes": ["The functionals differ over magnetic metals, and HSE06 suits them least, so formation energies from metallic Ni are less sure, though the levels don't rest on that. In HSE06, r²SCAN+rVV10 and rev-vdW-DF2 that metal has 0.9, 0.7 and 0.6 μB, and a cohesion of 3.4, 4.8 and 4.9 eV an atom.", "Ni_S(0) has opposed moments in HSE06, which favours them, so it may be a broken-symmetry stand-in for the true spin state. Its largest moment is 0.9 μB there, and 0.0 in r²SCAN+rVV10.", "Ni_S(-1) has another spin within 0.05 eV in HSE06, so its spin is undecided.", "Ni_S(-1) has opposed moments in HSE06, which favours them, so it may be a broken-symmetry stand-in for the true spin state. Its largest moment is 1.0 μB there, and 0.6 in r²SCAN+rVV10.", "At the charge +2, HSE06 didn't hold a further hole at the defect.", "In HSE06 the level to the charge -2 lies well inside the conduction band, and isn't listed."], "host_values": {"lattice_constants_Å": {"HSE06": [3.15], "r²SCAN+rVV10": [3.172], "rev-vdW-DF2": [3.17]}, "bonds_in_HSE06_Å": {"Mo–S": [2.39]}, "band_gap_eV": {"HSE06": 2.22, "screened hybrid": 2.75, "r²SCAN+rVV10": 1.77, "rev-vdW-DF2": 1.73, "r²SCAN+rVV10 with spin–orbit coupling": 1.73, "G₀W₀ from r²SCAN, on HSE06's structure": 2.49}, "valence_band_from_the_vacuum_eV": {"HSE06": -6.38, "screened hybrid": -6.66, "r²SCAN+rVV10": -6.16, "rev-vdW-DF2": -6.16, "r²SCAN+rVV10 with spin–orbit coupling": -6.12}, "static_screening_length_in_r²SCAN+rVV10_Å": 42.2, "formation_energy_eV_per_formula_unit": {"HSE06": -2.92, "r²SCAN+rVV10": -2.78, "rev-vdW-DF2": -2.68}}, "formation_energy_when_neutral_eV": {"from fcc Ni and α-S": {"HSE06": 3.2, "r²SCAN+rVV10": 3.62, "rev-vdW-DF2": 3.32}, "on the two limits": "They are lower bounds, since a guest's own compounds with the host's elements may form first, which can raise them by several eV.", "Mo-rich, with Ni from fcc Ni": {"HSE06": 1.74, "r²SCAN+rVV10": 2.24, "rev-vdW-DF2": 1.98}, "S-rich, with Ni from fcc Ni": {"HSE06": 3.2, "r²SCAN+rVV10": 3.62, "rev-vdW-DF2": 3.32}}, "charge_with_the_Fermi_level_at_mid_gap": {"HSE06": "0", "screened hybrid": "0", "r²SCAN+rVV10": "0", "rev-vdW-DF2": "0"}, "charges_stable_within_the_gap": {"HSE06": [1, 0, -1], "screened hybrid": [1, 0, -1]}, "charge_transition_levels": [{"transition": "(+1/0)", "from_the_vacuum_eV": {"HSE06": -5.86, "screened hybrid": -6.16, "r²SCAN+rVV10": -6.35, "rev-vdW-DF2": -6.42, "r²SCAN+rVV10 with spin–orbit coupling": -6.35}, "above_the_valence_band_eV": {"HSE06": 0.51, "screened hybrid": 0.5, "r²SCAN+rVV10": -0.19, "rev-vdW-DF2": -0.26, "r²SCAN+rVV10 with spin–orbit coupling": -0.22}, "below_the_conduction_band_eV": {"HSE06": 1.71, "screened hybrid": 2.25, "r²SCAN+rVV10": 1.96, "rev-vdW-DF2": 1.99, "r²SCAN+rVV10 with spin–orbit coupling": 1.95}}, {"transition": "(0/-1)", "from_the_vacuum_eV": {"HSE06": -4.43, "screened hybrid": -4.41, "r²SCAN+rVV10": -4.41, "rev-vdW-DF2": -4.41, "r²SCAN+rVV10 with spin–orbit coupling": -4.41}, "above_the_valence_band_eV": {"HSE06": 1.95, "screened hybrid": 2.25, "r²SCAN+rVV10": 1.75, "rev-vdW-DF2": 1.75, "r²SCAN+rVV10 with spin–orbit coupling": 1.71}, "below_the_conduction_band_eV": {"HSE06": 0.27, "screened hybrid": 0.5, "r²SCAN+rVV10": 0.02, "rev-vdW-DF2": -0.03, "r²SCAN+rVV10 with spin–orbit coupling": 0.02}}], "agreement_of_the_methods": "HSE06, r²SCAN+rVV10 and rev-vdW-DF2 agree on the sign of the formation energy from the elements, and span 0.42 eV, or 12% of the largest. HSE06, screened hybrid, r²SCAN+rVV10 and rev-vdW-DF2 agree on its charge at mid-gap. From the vacuum, the 4 functionals' (+1/0) levels span 0.56 eV, or 25% of HSE06's gap. From the vacuum, the 4 functionals' (0/-1) levels span 0.02 eV, or 1% of HSE06's gap.", "states": [{"charge": 1, "method": "HSE06", "net_spin_μB": 1, "structure": "One Ni lies 0.37 Å outwards from a site of S, with 3 Mo at 2.63 and 2.67 (×2) Å.", "largest_moments_μB": ["Ni 1.05"], "Bader_charges_e": ["Ni +0.26"], "one_electron_levels_in_the_gap_eV": {"HSE06": ["1.44: up, empty, 62% on Mo, 27% on S, 10% on Ni", "1.48: up, empty, 62% on Mo, 27% on S, 10% on Ni", "1.48: down, empty, 62% on Mo, 27% on S, 12% on Ni", "1.52: down, empty, 60% on Mo, 26% on S, 15% on Ni"], "r²SCAN+rVV10 with spin–orbit coupling": ["0.25: empty", "0.92: empty", "0.97 (×2): empty", "1.06: empty"]}, "charge_correction_eV": 0.82, "nearest_atoms": ["Ni 0.00 0.00 1.86", "Mo -1.57 0.93 -0.10", "Mo -0.01 -1.75 -0.11", "Mo 1.55 0.93 -0.10", "S 1.53 -2.62 1.50", "S -1.55 -2.62 1.49", "S -1.55 2.70 1.50", "S 1.53 2.70 1.50", "S 3.07 0.03 1.50", "S -3.09 0.03 1.50", "S -0.01 0.04 -1.65"]}, {"charge": 0, "method": "HSE06", "net_spin_μB": 0, "structure": "One Ni lies 0.20 Å outwards from a site of S, with 3 Mo at 2.54 and 2.56 (×2) Å.", "largest_moments_μB": ["Ni 0.90", "Mo -0.29", "Mo -0.28", "Mo -0.23"], "Bader_charges_e": ["Ni +0.15"], "one_electron_levels_in_the_gap_eV": {"HSE06": ["1.89 (×2): up, empty, 63% on Mo, 27% on S, 10% on Ni", "2.11: down, empty, 55% on Mo, 26% on Ni, 18% on S"], "r²SCAN+rVV10 with spin–orbit coupling": ["0.03 (×2): filled", "0.09 (×2): filled", "1.41 (×4): empty"]}, "nearest_atoms": ["Ni 0.00 0.00 1.69", "Mo 0.00 -1.80 -0.10", "Mo 1.58 0.91 -0.11", "Mo -1.58 0.91 -0.11", "S -1.54 -2.66 1.49", "S -1.54 2.67 1.49", "S 1.55 -2.66 1.49", "S 1.54 2.67 1.49", "S 3.08 0.00 1.49", "S -3.08 0.00 1.49", "S 0.00 0.01 -1.63"], "next_states_found": [{"higher_by_eV": {"HSE06": 0.24}, "net_spin_μB": 2, "structure": "One Ni lies 0.30 Å outwards and 0.05 Å sideways from a site of S, with 3 Mo at 2.62 (×2) and 2.64 Å."}]}, {"charge": -1, "method": "HSE06", "net_spin_μB": 1, "structure": "One Ni lies 0.14 Å outwards and 0.06 Å sideways from a site of S, with 3 Mo at 2.53 (×2) and 2.55 Å.", "largest_moments_μB": ["Ni 1.01", "Mo -0.35", "Mo 0.15", "Mo 0.15", "Mo -0.07"], "Bader_charges_e": ["Ni +0.14"], "one_electron_levels_in_the_gap_eV": {"HSE06": ["0.03: up, filled, 59% on Mo, 40% on S", "1.26: up, filled, 62% on Mo, 26% on S, 11% on Ni", "2.12: up, empty, 68% on Mo, 24% on S, 8% on Ni", "0.10: down, filled, 54% on Mo, 31% on S, 16% on Ni", "0.19: down, filled, 55% on Mo, 23% on Ni, 22% on S", "0.35: down, filled, 52% on Mo, 25% on S, 24% on Ni"], "r²SCAN+rVV10 with spin–orbit coupling": ["0.02: filled", "0.10: filled", "0.17 (×2): filled", "0.30: filled", "0.34: filled", "0.42: filled", "0.52: filled", "1.30: filled", "1.59: empty"]}, "charge_correction_eV": 0.72, "nearest_atoms": ["Ni 0.00 0.00 1.63", "Mo 0.00 -1.87 -0.10", "Mo 1.62 0.83 -0.13", "Mo -1.62 0.83 -0.13", "S -1.55 2.59 1.48", "S 1.55 2.59 1.48", "S -1.55 -2.72 1.49", "S 1.55 -2.72 1.49", "S 3.11 -0.07 1.50", "S -3.10 -0.07 1.50", "S 0.00 -0.05 -1.63"], "next_states_found": [{"higher_by_eV": {"HSE06": 0.04}, "net_spin_μB": 3, "structure": "One Ni lies 0.24 Å outwards from a site of S, with 3 Mo at 2.59 and 2.62 (×2) Å."}]}], "run_times": ["r²SCAN+rVV10 single point in our DFT code (48 atoms): 16 s on 4 vCPUs (AMD EPYC).", "r²SCAN+rVV10 rough relaxations of the search, up to eight in turn, in our DFT code, 18 runs (48 atoms): 81 to 1,136 s each on 4 vCPUs (AMD EPYC).", "relaxations with a learned potential, and not DFT (48 atoms): 5 s on one shared H100.", "relaxations with the learned potential PET-MAD, and not DFT (48 atoms): 70 s on 16 vCPUs (Intel Xeon).", "r²SCAN+rVV10 single point in our DFT code, 6 runs (108 atoms): 25 to 154 s each on 16 vCPUs (AMD EPYC).", "r²SCAN+rVV10 relaxation in our DFT code, 11 runs (108 atoms): 45 to 633 s each on 16 vCPUs (AMD EPYC).", "HSE06 single point in our DFT code (108 atoms): 13 s on one H200.", "HSE06 relaxation in our DFT code, 10 runs (108 atoms): 11 to 29 s each on one H200.", "HSE06 search for a lower electronic state in our DFT code, 4 runs (108 atoms): 52 to 80 s each on one H200.", "r²SCAN+rVV10 search for a lower electronic state in our DFT code, 5 runs (108 atoms): 225 to 1,582 s each on 16 vCPUs (AMD EPYC, Intel Xeon).", "screened hybrid single point in our DFT code (108 atoms): 22 s on one H200.", "screened hybrid single point with a search for a lower electronic state in our DFT code, 4 runs (108 atoms): 72 to 141 s each on one H200.", "rev-vdW-DF2 single point in our DFT code (108 atoms): 21 s on 16 vCPUs (AMD EPYC).", "rev-vdW-DF2 relaxation with a search for a lower electronic state in our DFT code, 4 runs (108 atoms): 73 to 239 s each on 16 vCPUs (AMD EPYC).", "r²SCAN+rVV10 spin–orbit single point in our DFT code (108 atoms): 10 s on one H200.", "r²SCAN+rVV10 spin–orbit single point with a search for a lower electronic state in our DFT code, 4 runs (108 atoms): 25 to 32 s each on one H200."]}